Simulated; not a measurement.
{"formula": "FeCoGa", "space_group": "I4mm", "property": "relaxed structure and formation energy", "method": {"name": "r²SCAN", "program": "dft", "known_error": "On magnetic metals in our tests, it missed measured formation enthalpies by 0.08 eV per atom and volumes by 2% on average. Its competing phases and elements may have used any of our builds. Put on one zero, their energies agreed within 0.13 meV per atom in nine of ten, but about one magnetic run in fifty ended in another state."}, "notes": ["A learned potential took the relaxation's first steps, and DFT finished it. No distortion of lower symmetry was looked for, except any that an order of spins or orbitals brings, so the crystal may be unstable against one.", "The hull is built from a list of measured and predicted phases of these elements, in the same method. Most of those were relaxed by a learned potential and then loosely by DFT, which in a few left the potential's cell as it was.", "In our tests the cohesive energies of 22 transition metals missed by 0.4 eV per atom on average, and a compound carries its elements' errors in proportion.", "The states at the Fermi level are averaged over about 0.1 eV.", "The formation energy is relative to ferromagnetic bcc Fe, ferromagnetic fcc Co (lower in r²SCAN than its usual form) and α-Ga.", "Our list of phases has no other structure of this formula, so none was compared.", "r²SCAN puts the magnetic metals Cr, Fe and Co too low in energy beside many of their compounds, so one that has been made can seem unstable, most of all where that element is among its competing phases. In our tests, the formation energies of CoSb, Co₂P, Zr₂Co, HfCo₂, FeGe, FeSi and Cr₃Si lay about 0.1 to 0.2 eV per atom above measured ones, but those of Pt's alloys with Cr or Fe (CrPt₃, FePt, FePt₃ and Fe₃Pt) lay about as far below.", "r²SCAN can give a metal moments that are too large, or that the real one lacks, and can choose the wrong order."], "values": {"formation_energy_eV_per_atom": -0.117, "energy_above_hull_meV_per_atom": 93, "cohesive_energy_eV_per_atom": 4.19, "band_gap_eV": 0.0, "states_at_fermi_level_per_eV_per_atom": 0.46, "unenhanced_sommerfeld_coefficient_mJ_per_K2_per_mol_of_atoms": 1.09, "density_g_per_cm3": 8.41, "volume_Å3_per_atom": 12.14, "magnetic_order": "antiferromagnetic", "kind_of_order_is_decided_in_this_method": true, "net_moment_μB_per_formula_unit": 0.0, "dimensions_of_bonding": 3, "is_polar": true, "nearest_neighbours_Å": {"Fe–Co": 2.43, "Co–Ga": 2.53}, "neighbours": {"Fe": "4 Co at 2.43 Å, 5 Ga (4 at 2.58 and 1 at 2.78 Å) and 4 Fe at 2.90 Å", "Co": "4 Fe at 2.43 Å, 5 Ga (4 at 2.53 and 1 at 2.86 Å) and 4 Co at 2.90 Å", "Ga": "5 Co (4 at 2.53 and 1 at 2.86 Å), 5 Fe (4 at 2.58 and 1 at 2.78 Å) and 4 Ga at 2.90 Å"}, "lowest_mixture_of_other_formulas": [{"formula": "Co2FeGa", "space_group": "Fm-3m", "share_of_atoms": 0.583, "formation_energy_eV_per_atom": -0.252, "structure_is_from": "the Materials Project"}, {"formula": "Fe3Ga", "space_group": "Pm-3m", "share_of_atoms": 0.25, "formation_energy_eV_per_atom": -0.126, "structure_is_from": "the Materials Project"}, {"formula": "CoGa3", "space_group": "P4_2/mnm", "share_of_atoms": 0.167, "formation_energy_eV_per_atom": -0.187, "structure_is_from": "the Materials Project"}], "energy_above_that_mixture_meV_per_atom": 93}, "structure": {"cell": {"a": 2.898, "c": 8.673}, "sites": [["Fe", "2a", 0, 0, 0], ["Co", "2a", 0, 0, 0.3504], ["Ga", "2a", 0, 0, 0.6798]], "relaxed_in": "r²SCAN", "before_relaxation": {"source": "a calculated one from the Alexandria database", "space_group": "I4mm", "cell": {"a": 2.913, "c": 8.584}, "sites": [["Fe", "2a", 0, 0, 0], ["Co", "2a", 0, 0, 0.3462], ["Ga", "2a", 0, 0, 0.6767]]}}, "run_times": {"relaxation_and_ground_state": ["The learned potential PET-OMat, first guess at the structure, which DFT may not use (3 atoms): 8 s on 4 vCPUs (Intel Xeon).", "r²SCAN single point, 10 runs: from 8 s (3 atoms, 864 k-points, light settings) to 34 s (12 atoms, 216 k-points, spin-polarised, light settings) on 4 vCPUs (AMD EPYC), summing to 2.6 min.", "r²SCAN relaxation (3 atoms, 1,125 k-points, spin-polarised, 7 steps): 22 s on 4 vCPUs (AMD EPYC).", "r²SCAN single point, 3 runs (spin-polarised, light settings): from 30 s (3 atoms, 864 k-points) to 1.8 min (6 atoms, 432 k-points) on 4 vCPUs (AMD EPYC), summing to 3.5 min.", "r²SCAN single point, 2 runs (spin-polarised): 14 s (6 atoms, 3,200 k-points) and 15 s (12 atoms, 432 k-points, light settings) on 16 vCPUs (AMD EPYC).", "r²SCAN relaxation, 4 runs (spin-polarised): from 17 s (6 atoms, 525 k-points, 6 steps) to 30 s (3 atoms, 6,561 k-points, 9 steps) on 16 vCPUs (AMD EPYC), summing to 91 s.", "r²SCAN relaxation (6 atoms, 486 k-points, spin-polarised, 6 steps): 24 s on 4 vCPUs (AMD EPYC).", "r²SCAN single point with band energies (6 atoms, 3,200 k-points, bands at 288 k-points, spin-polarised): 21 s on 16 vCPUs (AMD EPYC).", "Together these used 65 vCPU-minutes."]}}